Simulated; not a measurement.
{"formula": "BaCuSb", "space_group": "P-6m2", "property": "plasma frequency and Fermi velocity", "method": {"name": "r²SCAN+rVV10", "program": "The DFT code and BoltzTraP2 26.3.1", "known_error": "In our tests on 28 metals, its plasma frequencies missed the measured ones by 13% in the median and were mostly too high, most of all in the magnets Fe and FeSn, at 1.7 and 2.6 times the measured."}, "notes": ["BoltzTraP2 interpolated the bands from 440 irreducible k-points. The sums over the Fermi surface are at 300 K, without spin–orbit coupling. The plasma frequency is Drude's, unscreened. All electrons are taken to have one mean free path λ, which isn't calculated. Correlations that make electrons heavier are left out."], "caution": "Some of these results are doubtful; see the notes after them.", "structure": {"cell": {"a": 4.542, "c": 4.814}, "sites": [["Ba", "1a", 0, 0, 0], ["Cu", "1d", "1/3", "2/3", 0.5], ["Sb", "1f", "2/3", "1/3", 0.5]], "relaxed_in": "r²SCAN+rVV10", "starting_structure": "a calculated one from the Alexandria database"}, "values": {"plasma_frequency_eV": 0.5, "rms_fermi_velocity_1e5_m_per_s": 2.2, "resistivity_times_mean_free_path_1e-16_ohm_m2": 577, "lowest_plasma_frequency_eV": 0.3, "highest_plasma_frequency_eV": 0.58, "resistivity_times_mean_free_path_along_best_axis_1e-16_ohm_m2": 486, "resistivity_times_mean_free_path_along_worst_axis_1e-16_ohm_m2": 926}, "ground_state": {"method": "r²SCAN+rVV10", "program": "dft", "energy_above_hull_meV_per_atom": 10, "magnetic_order": "none"}, "notes_on_the_results": {"notes": ["The plasma frequency is 0.58 eV in the ab plane and 0.30 along c, with a root mean square of 0.50. On their own k-mesh, these sums have 0.058 states per eV and atom at the Fermi level.", "The resistivity times λ is 486 × 10⁻¹⁶ Ω m² in the ab plane and 926 along c, with a harmonic mean of 577.", "In this method it has few carriers, whose number rests on a slight overlap of the bands, so these figures are only rough.", "The remaining notes are on the crystal's structure and ground state.", "The crystal lies 10 meV per atom above another structure of this formula, one from the Materials Project in space group P6_3/mmc.", "The ground state's bands, in r²SCAN+rVV10, touch or overlap only slightly, and that functional can close a real gap."]}, "run_times": {"this_property": ["r²SCAN+rVV10 single point with band energies, 5 runs (3 atoms, 648 k-points): from 11 s (bands at 216 k-points) to 17 s (bands at 440 k-points) on 4 vCPUs (AMD EPYC), summing to 68 s.", "BoltzTraP2, band interpolation and Boltzmann transport, 3 runs (3 atoms, 3 bands): from 3 s (216 irreducible k-points) to 5 s (440 irreducible k-points) on 4 vCPUs (AMD EPYC), summing to 12 s.", "Together these used 5.3 vCPU-minutes."]}}